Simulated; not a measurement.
{"formula": "Na3ErV2O8", "space_group": "P2_1/c", "property": "refractive index and optical absorption", "method": {"name": "r²SCAN by independent particles, moved to HSE06's gap, without excitons, local fields, phonons or spin–orbit coupling", "program": "our DFT code"}, "notes": ["The 4f electrons of Er are held in the core, so every transition from or to them is missing, and the real crystal can absorb light below these onsets.", "The onsets share the error of HSE06's gap. In our tests on 35 oxides of early transition metals to which it gave over 4 eV, HSE06's gap was always wider than the measured one, mostly an edge of absorption, by 1.0 eV on average.", "The remaining notes are on the crystal's structure and ground state.", "Er is calculated as trivalent, with its 4f electrons held in the core, so their moment and levels are left out. Its PAW file is pslibrary's, regenerated with an added f projector that was set by agreement with VASP.", "The gap in r²SCAN is usually too narrow, but the 4f levels that are left out, above all Pr's and Tb's, can really lie inside a wide gap, and make the real one narrower still."], "values": {"refractive_index_at_long_wavelengths": 1.86, "electronic_permittivity": 3.45, "refractive_index_at_589_nm": 1.9, "refractive_index_at_589_nm_by_polarisation": {"at 46° from a": 1.89, "along b": 1.9, "at 11° from c": 1.91}, "birefringence_at_long_wavelengths": 0.024, "birefringence_at_589_nm": 0.026, "abbe_number": 29, "onset_of_direct_absorption_at_1_per_μm_eV": 5.35, "onset_above_band_gap_eV": 0.08, "onset_of_direct_absorption_at_10_per_μm_eV": 5.45, "direct_absorption_at_589_nm_per_μm": 0, "efficiency_of_an_ideal_solar_cell_0.5_μm_thick_by_direct_absorption_percent": 0.0}, "structure": {"cell": {"a": 5.466, "b": 9.702, "c": 8.77, "beta": 125.48}, "sites": [["Na", "2a", 0, 0, 0], ["Na", "4e", 0.3013, 0.1416, 0.793], ["Er", "2d", 0.5, 0, 0.5], ["V", "4e", 0.2063, 0.6824, 0.2227], ["O", "4e", 0.1373, 0.1309, 0.4705], ["O", "4e", 0.1957, 0.6418, 0.758], ["O", "4e", 0.2658, 0.5986, 0.4064], ["O", "4e", 0.4897, 0.6379, 0.199]], "relaxed_in": "r²SCAN", "starting_structure": "a calculated one from the Materials Project"}, "ground_state": {"method": "r²SCAN", "program": "our DFT code", "energy_above_hull_meV_per_atom": 0, "magnetic_order_without_4f_moments": "none"}, "notes_on_the_results": {"notes": ["Every transition is moved up by 1.23 eV, which makes the least direct gap 5.32 eV, as in HSE06. The band gap in HSE06 is 5.27 eV, and without phonons nothing is absorbed between the two.", "The transition across r²SCAN's least direct gap, at Γ, is weak: its Kane energy 2|p|²/m is 0.16 eV, as a mean over polarisations. The first transition at that point whose mean Kane energy is 1 eV or more lies 1.14 eV higher.", "The polarisations' onsets lie close together: their spread, from where one reaches 1 per μm to where all do, is 0.04 eV.", "Up to 12 eV, the mean ε₂, smoothed, has peaks of 5.3 at 5.9 eV and 5.4 at 8.5 eV."], "on_the_method": {"known_error": "We have no test with 4f electrons held in the core, and in our tests on 54 other crystals with direct gaps over 1.2 eV, it missed the refractive index measured below the gap by 3% on average."}}, "run_times": {"this_property": ["Our DFT code, HSE06 single point with band energies (28 atoms, 20 k-points, bands at 6 k-points): 3.8 min on 16 vCPUs (AMD EPYC).", "Our DFT code, r²SCAN single point with independent-particle optics (28 atoms, 48 k-points, 112 empty bands): 22 min on 4 vCPUs (AMD EPYC).", "Our DFT code, r²SCAN single point with independent-particle optics (28 atoms, 48 k-points, 1 k-point for the optics, 78 empty bands): 18 s on 16 vCPUs (AMD EPYC).", "Together these used 2.6 vCPU-hours."]}}